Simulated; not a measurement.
{"formula": "Sr2InIrO6", "space_group": "C2/m", "property": "dielectric response", "method": {"name": "PBEsol+U (U = 2.5 eV on Ir) perturbation theory, at 0 K, in its magnetic order and averaged over that order's domains", "program": "dft", "known_error": "In our tests of PBEsol on magnetic insulators, nearly all with a U, the electronic permittivity was typically 17% above the measured one (17 crystals, whose mean errors ran from 5 to 40%), and the static one typically 15% off, mostly too high, and at worst by about 43% (19, many measured at room temperature), but no tested crystal had a moment on a 4d or 5d metal."}, "notes": ["The indices and the reflectance, at normal incidence, hold well below the gap and above the vibrations, and the polarisability is by Clausius and Mossotti's relation. A single permittivity is a mean over directions, and the single index and the reflectance follow from the mean electronic permittivity. The principal indices are listed lowest first, and the birefringence is their spread.", "Tensors have x along a and y in the plane of a and b, and a Born tensor is that of the atom at its site's listed position, with a row for each direction of the field. An element's sites are numbered in the structure's order.", "The listed frequencies are harmonic, at Γ and transverse, with each degenerate set given once. Stability away from Γ wasn't calculated.", "The values leave out spin–orbit coupling.", "The remaining notes are on the crystal's structure and ground state.", "The magnetic orders were compared without spin–orbit coupling, which is strong on Ir, and can change which is lowest.", "r²SCAN can choose the wrong magnetic order, or give one to a crystal that really has none."], "caution": "Some of these results are doubtful; see the notes after them.", "values": {"static_permittivity": 21.7, "electronic_permittivity": 8.8, "ionic_permittivity": 12.9, "refractive_index": 2.97, "principal_refractive_indices": [2.783, 3.041, 3.068], "birefringence": 0.285, "reflectance_below_the_gap": 0.246, "electronic_polarisability_Å3_per_formula_unit": 22.4, "static_permittivity_tensor": [[19.9, 0, -0.3], [0, 26.6, 0], [-0.3, 0, 18.5]], "electronic_permittivity_tensor": [[7.76, 0, 0.15], [0, 9.25, 0], [0.15, 0, 9.4]], "born_charges_e": [{"site": "Sr", "mean": 2.53, "tensor": [[2.5, 0, -0.04], [0, 2.53, 0], [-0.22, 0, 2.57]]}, {"site": "In", "mean": 4.53, "tensor": [[4.42, 0, -0.78], [0, 4.48, 0], [0.54, 0, 4.68]]}, {"site": "Ir", "mean": 5.14, "tensor": [[5.21, 0, 0.22], [0, 5.3, 0], [-0.87, 0, 4.91]]}, {"site": "O1", "mean": -2.36, "tensor": [[-2.56, 0, -1.16], [0, -1.49, 0], [-1.1, 0, -3.03]]}, {"site": "O2", "mean": -2.5, "tensor": [[-2.38, 0.74, 0.74], [1.02, -2.96, -0.86], [0.74, -0.74, -2.17]]}], "infrared_active_frequencies_cm-1": [111, 138, 155, 186, 197, 214, 229, 283, 302, 309, 338, 379, 577, 587, 623], "permittivity_that_each_adds": [2.82, 0.98, 0.22, 1.21, 1.48, 1.14, 0.1, 0.6, 0.72, 0.28, 0.82, 0.52, 0.66, 0.79, 0.55], "other_optical_frequencies_cm-1": [87, 109, 137, 154, 159, 256, 323, 343, 380, 562, 576, 740], "highest_polar_longitudinal_frequency_cm-1": 697}, "structure": {"cell": {"a": 9.835, "b": 5.653, "c": 5.772, "beta": 125.06}, "sites": [["Sr", "4i", 0.2481, 0, 0.7414], ["In", "2a", 0, 0, 0], ["Ir", "2d", 0, 0.5, 0.5], ["O", "4i", 0.2595, 0, 0.1804], ["O", "8j", 0.044, 0.2583, 0.3083]], "relaxed_in": "r²SCAN", "starting_structure": "a calculated one, made by putting other elements into a structure from the Materials Project or the Crystallography Open Database and relaxing it with the learned potential PET-OMat"}, "ground_state": {"method": "r²SCAN", "program": "dft", "energy_above_hull_meV_per_atom": 11, "magnetic_order": "antiferromagnetic"}, "notes_on_the_results": {"notes": ["In r²SCAN the gap is under 0.3 eV, so the crystal was relaxed again in PBEsol+U, with a U of 2.5 eV on Ir. These results are for that crystal, and the structure that is given is the one from which it began. The new cell is 1.0% smaller, and its gap on the k-mesh is 0.34 eV.", "The k-mesh may be coarse for the vibrations. It wasn't refined further, since a small error in their forces would change the static permittivity by under 4%.", "The least direct gap is only 0.35 eV in PBEsol+U, whose gaps are usually too narrow, so the electronic permittivity and the figures that grow with it may be too large. In our tests r²SCAN's ε∞ was 7% above measurement in GaAs, but 29% in Cu₂O, whose band edge has d states.", "Of the 12.9 that the ions add to the mean permittivity, 2.82 comes from the vibration at 111 cm⁻¹ (kinetic energy 61% Sr, 21% O and 15% Ir), 1.48 from that at 197 cm⁻¹ (65% In, 20% O and 15% Ir) and 1.21 from that at 186 cm⁻¹ (63% In and 30% O). The polar vibrations' mean frequency, weighted by what each adds and taken over inverse squares, is 174 cm⁻¹.", "The lowest optical vibration's kinetic energy is 51% Sr and 49% O, and the highest one's 100% O.", "With so narrow a gap the electronic permittivity can be far off.", "The structure's symmetry forbids piezoelectricity.", "A separate calculation in HSE06, on the structure that is given, gave a mean electronic permittivity of 5.14. HSE06 was usually the nearer to measurement in our tests on magnets, so this record's electronic permittivity and indices may be too high by more than its known error says. But with so narrow a gap HSE06's can be far off too.", "The remaining notes are on the crystal's structure and ground state.", "In its magnetic order, a distortion strains the crystal by up to 0.6% and shifts atoms by up to 0.04 Å, which is averaged out in the structure that is given.", "The ground state's band edges weren't searched for again with spin–orbit coupling, so its gap with that may be too wide.", "Without a U, the gap in r²SCAN of a compound with moments on an open d shell can be several times too narrow.", "By the formula's charges, its Ir has four 5d electrons, and in an octahedron spin–orbit coupling usually leaves such an ion with no moment (J = 0). So the real crystal may well have no moments on Ir, and no order of them. In our tests K₂OsBr₆ and Ba₂YIrO₆ kept their moments even with the coupling, though both are really non-magnetic (Warzanowski et al., doi:10.1103/PhysRevB.108.125120, 2023; and Hammerath et al., arXiv:1707.06027, 2017)."]}, "run_times": {"this_property": ["PBEsol+U single point, 8 runs (40 atoms, spin-polarised): from 8 s (16 k-points) to 57 s (84 k-points) on 16 vCPUs, summing to 3.7 min.", "PBEsol+U search for the lowest filling of the orbitals (40 atoms, 6 k-points, spin-polarised, light settings): 3.6 min on 4 vCPUs (AMD EPYC).", "PBEsol+U relaxation (40 atoms, 45 k-points, spin-polarised, 9 steps): 53 s on 16 vCPUs (AMD EPYC).", "PBEsol+U single point with band energies, 3 runs (40 atoms, 84 k-points, spin-polarised): from 41 s (bands at 30 k-points) to 1.9 min (bands at 171 k-points) on 16 vCPUs (AMD EPYC), summing to 3.5 min.", "PBEsol+U DFPT Γ-point phonons, permittivity and Born charges with their ground state (40 atoms, 84 k-points, further k-points of its own for the field's response, spin-polarised): 91 min on 16 vCPUs (Intel Xeon).", "Together these used 27 vCPU-hours."]}}